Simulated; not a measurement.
{"formula": "Mo2O2(PO4)(P2O7)", "space_group": "P-1", "property": "orbital make-up of the electronic states", "method": {"name": "r²SCAN+U (U = 2.7 eV on Mo), with Löwdin's projections of the states", "program": "our DFT code", "known_error": "In our tests on eleven compounds of Cr to Ni, VASP's U, which acts on other orbitals than our DFT code's, gave the d states 1 to 9 points more of the valence edge, in one made the lowest empty state another band's, and moved the d states' centre up by up to 0.4 eV and the anion's p down by up to 0.6 in the five where those were compared, while another choice of orbitals often changes a share by 10 to 60% of itself."}, "notes": ["Our DFT code projects the states on free atoms' orbitals, made orthogonal by Löwdin's method, and our own script averages over energy, so counts and shares are approximate.", "A shell's centre is the mean energy of the middle 80% of its filled states, over all its element's atoms, and its marks are the means around their 10% and 90% points. Its count includes its share of the bonds, so a formally empty shell has one too.", "What a shell has below the lowest energy that is counted, as in the 2s bands of N, O and F, is left out, so its count can be short.", "Energies are from the valence-band top, and states are counted down to −12 eV. A shell may have gaps between its marks, so its centre is a mean and needn't be a level. Weight in a distant band can pull a mark far out, and the centre too.", "The U lowers the filled states of the shell that it acts on and raises the empty ones, so these figures depend on its size.", "The shares of the highest filled and the lowest empty state are means over any states that are degenerate with them. Those within 0.3 eV can differ, since a flatter band nearby can outweigh that state.", "The rest of the states lies in shells that aren't named, such as most elements' outer s, or in no orbital, as between the atoms. Most metals' empty p shells aren't projected on, so their neighbours' counts and shares take in part of that weight.", "The remaining notes are on the crystal's structure and ground state.", "The gap in r²SCAN+U may be too narrow, but a U on Mo or W can also open a gap in a crystal that is really a metal.", "r²SCAN+U can choose the wrong magnetic order, or give one to a crystal that really has none.", "A U can give moments to a compound with one d electron that really has none, as it does the metal SrVO₃, and VO₂, whose ions really pair."], "caution": "The crystal's structure or ground state is in some doubt; see the notes after the results.", "structure": {"cell": {"a": 6.343, "b": 6.905, "c": 12.435, "alpha": 81.47, "beta": 87.13, "gamma": 76.01}, "sites": [["Mo", "2i", 0.1939, 0.1721, 0.128], ["Mo", "2i", 0.2411, 0.1864, 0.6212], ["P", "2i", 0.1345, 0.3778, 0.3543], ["P", "2i", 0.2621, 0.9914, 0.8786], ["P", "2i", 0.2769, 0.7446, 0.3141], ["O", "2i", 0.0787, 0.8109, 0.3856], ["O", "2i", 0.0949, 0.5038, 0.6383], ["O", "2i", 0.105, 0.8526, 0.8756], ["O", "2i", 0.1413, 0.4178, 0.0832], ["O", "2i", 0.1614, 0.2131, 0.2783], ["O", "2i", 0.2193, 0.1679, 0.7892], ["O", "2i", 0.2413, 0.2767, 0.46], ["O", "2i", 0.2365, 0.0669, 0.9895], ["O", "2i", 0.2696, 0.8669, 0.2021], ["O", "2i", 0.282, 0.5195, 0.2936], ["O", "2i", 0.3296, 0.9389, 0.6251], ["O", "2i", 0.479, 0.7299, 0.377], ["O", "2i", 0.4925, 0.8546, 0.8717]], "relaxed_in": "r²SCAN+U (U = 2.7 eV on Mo)", "starting_structure": "a calculated one from the Alexandria database"}, "values": {"filled_shells": {"Mo 4d": {"electrons_per_atom": 3.4, "centre_eV": -5.36, "lower_mark_eV": -8.6, "upper_mark_eV": -2.1}, "P 3p": {"electrons_per_atom": 1.0, "centre_eV": -6.66, "lower_mark_eV": -9.5, "upper_mark_eV": -3.4}, "O 2p": {"electrons_per_atom": 4.9, "centre_eV": -4.26, "lower_mark_eV": -8.0, "upper_mark_eV": -2.0}}, "shares_within_0.3_eV_of_the_valence_band_top_percent": {"Mo 4d": 48, "O 2p": 46, "P 3p": 2, "the rest": 3}, "shares_within_0.3_eV_of_the_conduction_band_bottom_percent": {"Mo 4d": 65, "O 2p": 27, "P 3p": 3, "the rest": 5}, "shares_of_the_highest_filled_state_percent": {"O 2p": 50, "Mo 4d": 46, "P 3p": 2, "the rest": 3}, "shares_of_the_lowest_empty_state_percent": {"Mo 4d": 66, "O 2p": 25, "P 3p": 4, "the rest": 5}, "other_spins_edge_below_the_valence_band_top_eV": 1.41, "other_spins_edge_above_the_conduction_band_bottom_eV": 0.02, "top_and_bottom_have_opposite_spins": false}, "ground_state": {"method": "r²SCAN+U", "program": "our DFT code", "energy_above_hull_meV_per_atom": 0, "magnetic_order": "ferromagnetic", "kind_of_order_is_decided_in_this_method": false}, "notes_on_the_results": {"notes": ["The remaining notes are on the crystal's structure and ground state.", "The magnetic order is undecided, since the lowest states are too close to rank with confidence.", "The gap depends on the order: in r²SCAN+U and on the same k-points, another state, with opposed spins and no net moment, has a gap that is 0.15 eV wider.", "The electrons with a U may settle in several states, and this is the lowest that a search found in this cell."]}, "run_times": {"this_property": ["Our DFT code, r²SCAN+U single point with density of states (36 atoms, 75 k-points, 405-point k-mesh for the density of states, spin-polarised): 6.2 min on 16 vCPUs (AMD EPYC)."]}}